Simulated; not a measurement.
{"formula": "Nb3Mn8Ga", "space_group": "P3m1", "property": "orbital make-up of the electronic states", "method": {"name": "r²SCAN, with Löwdin's projections of the states", "program": "our DFT code", "known_error": "In our tests on 61 crystals, our DFT code and VASP agreed within 0.05 eV on a centre and 1 point on a share nine times in ten, but another choice of orbitals often changes a share by 10 to 60% of itself, and typically moves a centre by 0.1 eV, or by 0.3 for an early metal's d and 0.7 for a metal's p."}, "notes": ["Our DFT code projects the states on free atoms' orbitals, made orthogonal by Löwdin's method, and our own script averages over energy, so counts and shares are approximate.", "A shell's centre is the mean energy of the middle 80% of its filled states, over all its element's atoms, and its marks are the means around their 10% and 90% points. Its count includes its share of the bonds, so a formally empty shell has one too.", "Energies are from the Fermi level, and states are counted down to −12 eV, or −17 for Nb 4d, Ga 4s and Ga 4p. A shell may have gaps between its marks, so its centre is a mean and needn't be a level. Weight in a distant band can pull a mark far out, and the centre too.", "Densities of states are of both spins, and are converged to about 5%, except beside narrow peaks and in dips. Those at the Fermi level are averaged over about 0.1 eV, so beside a steep edge they take in its tail.", "The rest of the states lies in shells that aren't named, such as most elements' outer s, or in no orbital, as between the atoms. Most metals' empty p shells aren't projected on, so their neighbours' counts and shares take in part of that weight.", "The remaining notes are on the crystal's structure and ground state.", "A non-collinear magnetic order, of which none was calculated, may be lower.", "r²SCAN can give a metal moments that are too large, or that the real one lacks, and can choose the wrong order."], "caution": "The crystal's structure or ground state is in some doubt; see the notes after the results.", "structure": {"cell": {"a": 5, "c": 7.933}, "sites": [["Nb", "1a", 0, 0, 0], ["Nb", "1a", 0, 0, 0.3555], ["Nb", "1b", "1/3", "2/3", 0.5032], ["Mn", "1c", "2/3", "1/3", 0.4263], ["Mn", "1c", "2/3", "1/3", 0.9275], ["Mn", "3d", 0.4951, 0.5049, 0.1778], ["Mn", "3d", 0.8386, 0.1614, 0.6798], ["Ga", "1b", "1/3", "2/3", 0.866]], "relaxed_in": "r²SCAN", "starting_structure": "a calculated one, made by putting other elements into a structure from the Materials Project or the Crystallography Open Database and relaxing it with the learned potential PET-OMat"}, "values": {"filled_shells": {"Nb 4d": {"electrons_per_atom": 4.4, "centre_eV": -2.13, "lower_mark_eV": -4.5, "upper_mark_eV": -0.5}, "Mn 3d": {"electrons_per_atom": 5.7, "centre_eV": -2.84, "lower_mark_eV": -4.3, "upper_mark_eV": -0.9}, "Ga 4s": {"electrons_per_atom": 1.2, "centre_eV": -7.12, "lower_mark_eV": -8.6, "upper_mark_eV": -2.5}, "Ga 4p": {"electrons_per_atom": 2.7, "centre_eV": -3.37, "lower_mark_eV": -5.7, "upper_mark_eV": -1.0}}, "states_at_the_fermi_level_per_eV_per_atom": 0.76, "mean_states_per_eV_per_atom_in_ranges_from_the_fermi_level": {"−1.5 to 0 eV": 0.94, "−0.3 to 0 eV": 0.63, "0 to 0.3 eV": 0.82, "0 to 1.5 eV": 1.03}, "shares_at_the_fermi_level_percent": {"Mn 3d": 54, "Nb 4d": 31, "Ga 4p": 2, "the rest": 13}, "states_at_the_fermi_level_per_eV_per_atom_of_its_element": {"Nb 4d": 0.94, "Mn 3d": 0.62, "Ga 4s": 0.022, "Ga 4p": 0.18}}, "ground_state": {"method": "r²SCAN", "program": "our DFT code", "energy_above_hull_meV_per_atom": 66, "magnetic_order": "antiferromagnetic"}, "notes_on_the_results": {"notes": ["Within 1.5 eV of the Fermi level the density of states, per eV and atom and averaged over about 0.1 eV, is highest (1.37) at the upper end of that range. Within 1.5 eV of the Fermi level it is lowest (0.61) at −0.20 eV.", "The remaining notes are on the crystal's structure and ground state.", "In its magnetic order, a distortion strains the crystal by up to 1.4% and shifts atoms by up to 0.10 Å, which is averaged out in the structure that is given."]}, "run_times": {"this_property": ["Our DFT code, r²SCAN single point with density of states (24 atoms, 140 k-points, 936-point k-mesh for the density of states, spin-polarised): 12 min on 16 vCPUs (AMD EPYC)."]}}